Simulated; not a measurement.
{"formula": "NaBr", "space_group": "Fm-3m", "property": "an insulator's band gap by Slater's half-occupation idea, a semilocal stand-in for GW", "method": {"name": "the DFT-1/2 method, starting from the crystal as relaxed in r²SCAN+rVV10", "program": "VASP 6.6.1; Quantum ESPRESSO 7.5 for the free atoms' tabulated potentials", "run_in": "PBEsol-1/2", "in_general": "Ferreira, Marques and Teles's method (2008) adds to PBEsol the change in an atom's potential on losing half an electron, cut off to give the widest gap. It is self-consistent, without spin–orbit coupling. Against Tran and Blaha's measured gaps (2017), ours average 0.3 eV too wide for 32 semiconductors (at worst 1.0), and too narrow for five wide-gap oxides (0.5), seven wide-gap halides (1.0), and copper(I) oxide and halides (0.9). Quantum ESPRESSO's atomic code gives that change in the potential, and VASP the levels. Our own scripts trim the change, add it to the PAW data, choose the shells and radii, and find the band edges.", "caveats": ["Its base functional and its rule for d shells were kept here partly because the alternatives overshot measured gaps further, and this crystal may have been among those compared."]}, "values": {"band_gap_in_PBEsol-1/2_in_eV": 6.49, "excess_of_the_least_direct_gap_over_the_band_gap_in_PBEsol-1/2_in_eV": 0}, "structure": {"cell": {"a": 5.897}, "sites": [["Na", "4a", 0, 0, 0], ["Br", "4b", 0.5, 0.5, 0.5]], "relaxed_in": "r²SCAN+rVV10", "starting_structure": "a measured one from the Crystallography Open Database"}, "notes_on_the_results": {"notes": ["Band gap in PBEsol-1/2, by VASP, on the structure that r²SCAN+rVV10 gave: 6.49 eV, direct, at Γ.", "In plain PBEsol, the valence top's projection on the atoms' orbitals is 99% Br p. Half an electron was taken from Br 4p.", "The radius was scanned on a coarser k-mesh, where plain PBEsol gives a gap of 4.10 eV. With Br 4p's potential cut off at 1.58, 1.85 and 2.16 Å, the gap is 5.96, 6.43 and 6.39 eV, so 1.97 Å was taken, at the peak of a curve through those.", "With the correction, the projection is 99% Br p at the valence top, and 51% Br s and 49% Na s at the conduction bottom. Only 29% of the bottom projects on the atoms' orbitals, so much of it lies outside their spheres, which those shares don't show.", "Band gap in r²SCAN+rVV10 itself, by our DFT code in the ground state: 4.99 eV, direct, at Γ."]}, "run_times": {"this_calculation": ["VASP, PBEsol-1/2 ground state and band-edge search, with the coarser runs that choose the correction (2 atoms, 6×6×6 k-mesh): 20 s on 16 vCPUs (Intel Xeon)."]}}